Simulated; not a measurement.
{"series": "Loss of X from Ti(NH2)3X as a radical, in the gas", "what_changes": "the ligand X", "about": "These values are gathered from the members' own records, and the series may have further members that aren't given here. A pair of members is compared in the methods that have both. The methods disagree on it if two put it in opposite orders, each by more than any stated margin, and it's otherwise too close to tell if one is within that margin. Signs are counted likewise. A percentage is null where the mean size is within the margin. Agreement between methods doesn't show that they're right.", "quantities": [{"quantity": "the reaction's enthalpy at 298 K, in kJ/mol", "methods_and_checks": ["Single points, in Gaussian bases, on PBE0-D3(BJ) structures, with shared vibrational and spin–orbit terms. CCSD(T) is in a triple-zeta basis, with MP2's correction to quadruple zeta. A member may never have been made. The check that follows covers only the members that are marked as within it. On 30 measured transition metals' bond enthalpies (nearly all to F, Cl or methyl, and none of them to Zr or Hf), ωB97M-V is off by a mean of 18 kJ/mol (4.8%), and passes the marks that were set beforehand."], "members": [{"member": "TiCl(NH2)3 (X = Cl)", "note": "It's within the check.", "ωB97M-V": 428.4, "PBE0-D3(BJ)": 436.5, "r²SCAN-D4": 461.9, "ωB97M(2)": 443.4, "CCSD(T)": 443.4}, {"member": "Ti(NH2)4 (X = NH2, amido)", "ωB97M-V": 345.2, "PBE0-D3(BJ)": 344.7, "r²SCAN-D4": 357.3, "ωB97M(2)": 360.5, "CCSD(T)": 364.4}, {"member": "Ti(NH2)3(NMe2) (X = NMe2, dimethylamido)", "note": "ωB97M-V's reaction energy is 34 kJ/mol below CCSD(T)'s 343 (both electronic), so the main value is unsure.", "ωB97M-V": 296.3, "PBE0-D3(BJ)": 298.2, "r²SCAN-D4": 309.8, "ωB97M(2)": 320.9, "CCSD(T)": 329.9}], "agreement": {"margin": 4.0, "all methods": {"on_each_member's_sign": {"agree": 3, "disagree": 0}, "on_each_pair's_order": {"agree": 3, "disagree": 0}}, "PBE0-D3(BJ) against ωB97M-V": {"on_each_member's_sign": {"agree": 3, "disagree": 0}, "on_each_pair's_order": {"agree": 3, "disagree": 0}, "mean_difference": 3.17, "mean_absolute_difference_as_percent_of_the_mean_size": 1.0, "mean_absolute_difference_in_changes_between_members_as_percent_of_their_mean_size": 6.5}, "r²SCAN-D4 against ωB97M-V": {"on_each_member's_sign": {"agree": 3, "disagree": 0}, "on_each_pair's_order": {"agree": 3, "disagree": 0}, "mean_difference": 19.7, "mean_absolute_difference_as_percent_of_the_mean_size": 5.5, "mean_absolute_difference_in_changes_between_members_as_percent_of_their_mean_size": 16.2}, "ωB97M(2) against ωB97M-V": {"on_each_member's_sign": {"agree": 3, "disagree": 0}, "on_each_pair's_order": {"agree": 3, "disagree": 0}, "mean_difference": 18.3, "mean_absolute_difference_as_percent_of_the_mean_size": 5.1, "mean_absolute_difference_in_changes_between_members_as_percent_of_their_mean_size": 7.3}, "CCSD(T) against ωB97M-V": {"on_each_member's_sign": {"agree": 3, "disagree": 0}, "on_each_pair's_order": {"agree": 3, "disagree": 0}, "mean_difference": 22.6, "mean_absolute_difference_as_percent_of_the_mean_size": 6.3, "mean_absolute_difference_in_changes_between_members_as_percent_of_their_mean_size": 14.1}}}, {"quantity": "the length of the bond that breaks, in Å", "methods_and_checks": ["Relaxed in PBE0-D3(BJ), in the DFT code. On 33 measured gas-phase bond lengths, PBE0-D3(BJ) is off by a mean of 0.009 Å (0.5%), and passes the marks that were set beforehand."], "members": [{"member": "TiCl(NH2)3 (X = Cl)", "PBE0-D3(BJ)": 2.238}, {"member": "Ti(NH2)4 (X = NH2, amido)", "PBE0-D3(BJ)": 1.893}, {"member": "Ti(NH2)3(NMe2) (X = NMe2, dimethylamido)", "PBE0-D3(BJ)": 1.875}]}]}